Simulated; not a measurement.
{"formula": "ZnSnO3", "space_group": "R-3", "property": "elastic stiffness", "method": {"name": "r²SCAN, from the stresses under strains of about 1% with the atoms relaxed, at 0 K", "program": "dft", "known_error": "In our tests of r²SCAN on semiconductors and insulators without moments, the bulk modulus was typically 6% from the measured one (167 crystals), and the shear modulus 4%, mostly too high (57)."}, "notes": ["The constants are the independent ones, in Voigt's notation, with x along a and y in the plane of a and b.", "The first three moduli are a polycrystal's, as Hill's means of Reuss's and Voigt's bounds, and they give the sound speeds and the Debye temperature. The hydrostatic bulk modulus is a single crystal's, in the limit of zero pressure. The minimum conductivity is Cahill's estimate of what vibrations alone would carry in the same solid fully disordered, at high temperature, and isn't the crystal's.", "An elastically stable crystal can still have unstable vibrations.", "The values leave out spin–orbit coupling.", "The remaining notes are on the crystal's structure and ground state.", "A real form can lie above another if it is made at high pressure or temperature. DFT can also misrank two forms, as r²SCAN puts rutile above anatase, and hcp Co above bcc.", "The gap of an oxide of Zn, Cd, In or tetravalent Sn in r²SCAN is often half the real one."], "caution": "Some of these results are doubtful; see the notes after them.", "values": {"bulk_modulus_GPa": 170, "shear_modulus_GPa": 47.9, "young_modulus_GPa": 131, "poisson_ratio": 0.37, "elastically_stable": true, "elastic_constants_GPa": {"C11": 311, "C12": 156, "C13": 101, "C33": 228, "C44": 29.4, "C14": 17.8, "C15": -17.0}, "density_g_per_cm3": 6.76, "hydrostatic_bulk_modulus_GPa": 166, "bulk_modulus_bounds_GPa": [166, 174], "shear_modulus_bounds_GPa": [35.8, 60.0], "universal_anisotropy_index": 3.4, "bulk_over_shear_modulus": 3.55, "young_moduli_along_x_y_z_GPa": [175, 175, 184], "linear_compressibilities_along_x_y_z_per_TPa": [1.48, 1.48, 3.08], "longitudinal_sound_speed_km_per_s": 5.88, "transverse_sound_speed_km_per_s": 2.66, "mean_sound_speed_km_per_s": 3.0, "debye_temperature_K": 397, "minimum_lattice_thermal_conductivity_W_per_m_K": 1.2}, "structure": {"cell": {"a": 5.299, "c": 14.06}, "sites": [["Zn", "6c", 0, 0, 0.1352], ["Sn", "6c", 0, 0, 0.3503], ["O", "18f", 0.0074, 0.3061, 0.2519]], "relaxed_in": "r²SCAN", "starting_structure": "a calculated one from the Materials Project"}, "ground_state": {"method": "r²SCAN", "program": "dft", "energy_above_hull_meV_per_atom": 55, "magnetic_order": "none"}, "notes_on_the_results": {"notes": ["The crystal is so anisotropic that its polycrystal's shear modulus, and what follows from that, is only a rough guide.", "The remaining notes are on the crystal's structure and ground state.", "Another structure of this formula, one from the Materials Project in space group R3c, lies 23 meV per atom below the crystal."]}, "run_times": {"this_property": ["r²SCAN relaxation in a fixed cell for the elastic constants, 5 runs (10 atoms, 196 k-points): from 7 s (2 steps) to 40 s (7 steps) on 16 vCPUs, summing to 2.2 min."]}}